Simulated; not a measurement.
{"formula": "Mo3B2", "space_group": "P4/mbm", "property": "phonon spectrum", "method": {"name": "harmonic phonons by finite displacements in r²SCAN", "program": "The DFT code for the forces and phonopy 4.13 for the interpolation, with our own scripts for the force constants and sums", "known_error": "In our tests on crystals that r²SCAN makes metals without moments, the entropy at 298 K was typically 2% from the measured one and at worst 13% too low (13 crystals), the highest optical frequency at Γ, without any longitudinal shift, typically 4% and at worst 14% (14), and the zone's boundary wasn't tested."}, "notes": ["The force constants are from frozen waves at 7 distinct wavevectors, on a superlattice that is at least 12 Å across.", "The electrons are smeared by 0.15 eV, which weakens any anomaly that comes from the Fermi surface.", "The sums over the modes are given whether or not the crystal survives to each temperature, and leave out anharmonicity, thermal expansion and the electrons' part.", "The k-points can move a metal's low modes far: in our tests a denser mesh raised one by half in one metal, and made a large imaginary one real in another.", "An instability that the Fermi surface causes between the calculated wavevectors could be missed, as could a weak one to a uniform strain.", "The Debye temperature is that of a Debye spectrum with the same mean frequency, and can lie far from the usual one, which rests on the sound waves.", "The dispersion's lines are in the reciprocal axes of the conventional cell, and run from Γ up to the wave that doubles the primitive cell. A point with * is interpolated, which is least sure for the lowest branches, and can make a real mode imaginary."], "structure": {"cell": {"a": 6.01, "c": 3.145}, "sites": [["Mo", "2a", 0, 0, 0], ["Mo", "4h", 0.1729, 0.6729, 0.5], ["B", "4g", 0.3877, 0.8877, 0]], "relaxed_in": "r²SCAN", "starting_structure": "a calculated one from the Materials Project"}, "values": {"has_imaginary_modes": false, "highest_frequency_cm-1": 625, "optical_frequencies_at_gamma_cm-1": [150, 178, 181, 181, 181, 187, 187, 195, 201, 207, 226, 226, 243, 250, 250, 475, 475, 489, 489, 489, 513, 536, 564, 564, 570, 573, 625], "frequencies_at_zone_boundary_cm-1": {"X": [110, 110, 120, 120, 158, 158, 172, 172, 179, 179, 195, 195, 199, 199, 243, 243, 259, 259, 483, 483, 493, 493, 503, 503, 525, 525, 569, 569, 591, 591], "Z": [138, 138, 144, 173, 185, 195, 212, 213, 213, 216, 216, 228, 228, 233, 236, 236, 238, 267, 459, 459, 528, 528, 529, 536, 536, 557, 578, 578, 583, 590], "M": [146, 146, 146, 146, 147, 147, 148, 148, 181, 181, 204, 204, 216, 216, 229, 229, 245, 245, 467, 467, 492, 492, 509, 509, 557, 557, 570, 570, 575, 575], "R": [157, 157, 184, 184, 187, 187, 190, 190, 203, 203, 214, 214, 233, 233, 254, 254, 258, 258, 458, 458, 525, 525, 551, 551, 554, 554, 560, 560, 581, 581], "A": [159, 159, 170, 170, 184, 184, 201, 201, 208, 208, 218, 218, 230, 230, 250, 250, 266, 266, 454, 454, 526, 526, 546, 546, 553, 553, 555, 555, 574, 574]}, "dispersion_cm-1": {"(ζ, 0, 0)": {"ζ = 0": [0, 0, 0, 150, 178, 181, 181, 181, 187, 187, 195, 201, 207, 227, 227, 243, 250, 250, 475, 475, 489, 489, 489, 513, 536, 564, 564, 570, 573, 625], "ζ = 1/4*": [59, 61, 104, 151, 153, 167, 170, 171, 183, 192, 197, 199, 202, 222, 234, 246, 248, 257, 477, 479, 491, 491, 494, 511, 522, 551, 568, 573, 576, 612], "ζ = 1/2": [110, 110, 120, 120, 158, 158, 172, 172, 179, 179, 195, 195, 199, 199, 243, 243, 259, 259, 483, 483, 493, 493, 503, 503, 525, 525, 569, 569, 591, 591]}, "(ζ, ζ, 0)": {"ζ = 0": [0, 0, 0, 150, 178, 181, 181, 181, 187, 187, 195, 201, 207, 227, 227, 243, 250, 250, 475, 475, 489, 489, 489, 513, 536, 564, 564, 570, 573, 625], "ζ = 1/4*": [85, 85, 139, 151, 151, 154, 165, 174, 174, 186, 193, 198, 203, 222, 237, 240, 247, 258, 468, 487, 491, 492, 498, 510, 520, 554, 570, 572, 574, 602], "ζ = 1/2": [146, 146, 146, 146, 147, 147, 148, 148, 181, 181, 204, 204, 216, 216, 229, 229, 245, 245, 467, 467, 492, 492, 509, 509, 557, 557, 570, 570, 575, 575]}, "(0, 0, ζ)": {"ζ = 0": [0, 0, 0, 150, 178, 181, 181, 181, 187, 187, 195, 201, 207, 227, 227, 243, 250, 250, 475, 475, 489, 489, 489, 513, 536, 564, 564, 570, 573, 625], "ζ = 1/4*": [96, 96, 153, 165, 165, 178, 179, 179, 196, 204, 207, 207, 234, 234, 236, 251, 251, 263, 464, 464, 525, 525, 526, 533, 552, 552, 555, 560, 561, 572], "ζ = 1/2": [138, 138, 144, 173, 185, 195, 212, 213, 213, 216, 216, 228, 228, 233, 236, 236, 238, 267, 459, 459, 528, 528, 529, 536, 536, 557, 578, 578, 583, 590]}}, "density_of_states": {"bin_width_cm-1": 40, "percent_of_modes": [0, 1, 2, 10, 18, 18, 11, 0, 0, 0, 0, 6, 7, 16, 11, 0]}, "mean_frequency_cm-1": 330, "mean_frequency_by_element_cm-1": {"Mo": 201, "B": 524}, "debye_temperature_of_the_mean_frequency_K": 633, "widest_gap_cm-1": 187, "branch_groups": [{"branches": 18, "range_cm-1": [0, 267], "kinetic_energy_percent": {"Mo": 98}}, {"branches": 12, "range_cm-1": [454, 625], "kinetic_energy_percent": {"B": 98}}], "zero_point_energy_meV_per_atom": 61.4, "vibrational_free_energy_meV_per_atom": {"50 K": 61, "100 K": 60, "200 K": 51, "298 K": 35, "600 K": -53, "1000 K": -226}, "vibrational_entropy_J_per_K_mol_atoms": {"50 K": 0.7, "100 K": 4.2, "200 K": 12.6, "298 K": 19.8, "600 K": 35.1, "1000 K": 47.3}, "isochoric_heat_capacity_J_per_K_mol_atoms": {"50 K": 2.2, "100 K": 8.4, "200 K": 16.0, "298 K": 19.8, "600 K": 23.4, "1000 K": 24.4}, "isochoric_specific_heat_at_298_K_J_per_g_K": 0.32, "mean_on_site_force_constant_N_per_m": {"Mo": 247, "B": 178}, "rms_displacement_along_one_axis_at_298_K_Å": {"Mo": 0.051, "B": 0.065}, "rms_displacement_along_one_axis_at_0_K_Å": {"Mo": 0.031, "B": 0.056}, "rms_displacement_by_axis_at_298_K_Å": {"Mo": {"c": 0.05, "perpendicular to c": 0.051}, "B": {"c": 0.064, "perpendicular to c": 0.065}}}, "ground_state": {"method": "r²SCAN", "program": "dft", "energy_above_hull_meV_per_atom": 21, "magnetic_order": "none"}, "notes_on_the_results": {"notes": ["The zone's boundary is listed only where a wave doubles the cell. The softest mode there has 95% of its kinetic energy on Mo, and moves the atoms mostly perpendicular to c. Mo moves furthest."]}, "run_times": {"this_property": ["r²SCAN single point (10 atoms, 512 k-points): 6 s on 4 vCPUs (AMD EPYC).", "r²SCAN single point, 33 runs: from 10 s (10 atoms, 512 k-points) to 2.0 min (40 atoms, 128 k-points) on 16 vCPUs, summing to 23 min.", "phonopy, phonon spectrum and thermal properties from given force constants (10 atoms): 1 s on 4 vCPUs (Intel Xeon).", "phonopy, phonon density of states from given force constants (10 atoms): 1 s on 4 vCPUs (Intel Xeon).", "phonopy, phonon dispersion from given force constants (10 atoms): 1 s on 4 vCPUs (Intel Xeon).", "Together these used 6.1 vCPU-hours."]}}